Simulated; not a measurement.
{"film": "amorphous InGaZnO₄ (cooled at 270 K/ps)", "defect": "one added H", "series": "Added H atoms in amorphous InGaZnO₄ (cooled at 270 K/ps), from site to site", "method": "Plane-wave PAW DFT in our DFT code, at the one k-point (¼, ¼, ¼) and at the film's own fixed lattice. r²SCAN found the structures, with the middle of a smooth cutoff at 330 eV in the searches and then at 540 eV. HSE06, DD-PBE0 and HISS are single points at those structures, at 510 eV. DD-PBE0 has 1/ε∞ = 0.279 of exact exchange, by the film's calculated ε∞, and HISS is a double range-separated hybrid. An even number of electrons was relaxed without spin, and then tested for a lower magnetic state in r²SCAN, but in the hybrids only at saddles with a narrow gap. \"HSE06, relaxed\" is no single point, but has each structure converged again in HSE06. At each charge DFT relaxed starting structures about the site, and for a full shell that stayed there a learned potential proposed more. The lowest form at the site was taken, which needn't be the lowest in the cell. Where hops were searched, it then settled, step by step, into any lower minimum that it reaches with its electrons kept, either over less than 0.2 eV or, if that minimum is no hop away, by a way no higher than its lowest hop. Values are for the settled form unless they say otherwise. H was searched throughout one sphere, of radius 3.5 Å about an O, so its forms lie at different places. At +1 it's a hydroxyl. At −1 it was searched as H⁻ on metal, and separately as a hydroxyl beside two electrons that metals trap within 4.2 Å of the H, and a level takes the lower of those in each method unless it says otherwise. That second search mostly began by drawing two metals together as the O between them made way. It had no learned potential, hops or settling, so how fast its form arises is unknown, and charge 0 wasn't started from it. A hop moves an O or H by over 1.5 Å to another site, or changes what an H is bonded to. It keeps any trapped electrons at every minimum and saddle on its way, and in r²SCAN has a barrier back of at least 0.15 eV. Its barrier is r²SCAN's highest saddle over the start, with no zero-point energy or correction for images. Where it has several, those within 0.1 eV of that one were tested too, and some lower ones, as where its prefactor is large. Its rate adds the waiting time over any of them that lengthens the wait by a quarter or more in some method. An untested one may still be the slowest. A rate is along that one way, and counts no time in any minimum but the start. A hop's end may fall further. A single hop may be undone, so these aren't the activation energies of diffusion. Climbing-image nudged elastic bands (NEBs) ran towards the likeliest neighbouring minima. A saddle was sought at each hump, and any that converged was relaxed down both sides, until saddles, or NEBs with no hump, joined the two ends, or a few rounds had run. The lowest hops found are given, with each sort of end in turn. Rates are from harmonic transition-state theory with quantum modes and no thermal expansion, times Skodje and Truhlar's tunnelling factor for a parabolic barrier. A prefactor is one saddle's rate divided by exp(−barrier/kT), so it includes the zero-point energy, which the barrier leaves out. Every method's rate has r²SCAN's prefactor, in which any other mode within 15 cm⁻¹ of zero counts as 15. The modes are the whole cell's, at the lower cutoff. Structures and charges are r²SCAN's. In, Ga and Zn count as bonded to O within 2.65, 2.35 and 2.5 Å, and to H within 2.45, 2.2 and 2.25. A bond to O is broken or made if it passes that by 0.15 Å on both sides. Coordinates are in Å from the O, the vacant site, the H or the middle of two H.", "film's_making": "The film is modelled by 8 cubic, periodic and stoichiometric cells of 168 atoms, with no surface and no hydrogen of their own. A learned potential cooled each from a melt, at 270 K/ps from 1,900 to 700 K, at no pressure. r²SCAN relaxed the cells to zero pressure, though a cube keeps a shear stress of about 1 GPa, and aged them: it put a vacancy (neutral, and +2) or a proton at each O, or a hydride beside each metal atom, relaxed, undid that and relaxed again, and kept any form that was over 0.04 eV lower with no O–O or metal–metal bond. A wider search can still find lower ones. A sputtered or ALD film isn't made so, and its structure may differ.", "known_errors": "At 34 sites r²SCAN's search was repeated with twice the effort and another seed. Of their 50 lowest barriers, 37 stayed within 0.05 eV. The rest moved by a median of 24%, and three several-fold, mostly as the defect began in another form. At the full cutoff and with opposite finite differences, 12 hops' r²SCAN prefactors moved by 0.08 of a decade (root mean square; 20%), but the harmonic approximation itself wasn't tested. Converged again in cells eight times as large, in r²SCAN at the lower cutoff, 61 barriers moved by 0.10 eV (root mean square; 12% of their mean), and most where the defect rearranges the film widely. Nine more had saddles whose filled level lay over r²SCAN's conduction edge or within 0.3 eV of it, and at least four of those ionised. Even with their electrons kept at the defect, the nine fell by 25% on average (17% in HSE06 at those structures), and two by over 75%. At the same structures, 31 r²SCAN barriers differed in VASP by 0.05 eV (root mean square; 6%). Against the RPA at the same structures, 36 barriers of defects with H were on average 12% lower in r²SCAN, and 7 to 8% in HSE06 and DD-PBE0, while HISS's scattered by 12%. For 24 of bare vacancies, the root mean square difference was 5% in HSE06 and DD-PBE0, 10% in r²SCAN and 14% in HISS. ", "lab_check": "We found no measurement of single hops in a film, or of H⁻'s, so only H⁺'s long-range diffusion was tested. For H⁺ in crystalline In₂O₃, HSE06's diffusivity at 450 °C was 6 times the measured one, within our bar of 30 times, but its activation energy was 44% (0.21 eV) too high, which misses our bar of 25%. In amorphous InGaZnO₄, HSE06's diffusivity (a geometric mean of eight cells) was off from four measured ones by a factor of 12 (from the logarithms' root mean square), within the bar of 30, being about 12 times too low at 100 °C and 19 times too high at 400. Its activation energy was 54% (0.44 eV) over the slope through those four, which misses the bar of 25%, and the other methods' were 46 to 68% over. The search was widened after the first comparison, in which HSE06 had a factor of 14 and 61%. The four are from one study, by way of a later paper's figure, of films rich in H whose ratio we took to be 1:1:1, and don't lie on one line: deuterium's slope up to 200 °C is 0.89 eV, and H's from 300 °C is 1.29. In crystalline ZnO, where we set no bar as measured slopes disagree, HSE06's diffusivity at 300 °C was about 85 times two measured ones, which traps may lower. Models of films' anneals and transistors' drift that were built on like calculations have missed their tests against measurements.", "cell": {"atoms": "In24 Ga24 Zn24 O96", "side_Å": 12.96, "film's_density_g/cm³": 5.75}, "site": "cell 8, site 81, an O that was chosen at random, apart from its cell's others", "charges": [{"charge": "+1", "start": {"hydrogen_is": "a hydroxyl", "hydrogen": [{"nearest_O_Å": 0.964, "next_O_Å": 2.29, "between_those_O_Å": 2.85, "nearest_O's_metals": "Ga at 2.06 Å (5 O), Zn at 2.14 Å (5 O), In at 2.17 Å (6 O)", "Bader_charge_e": 0.55}]}, "search": "20 relaxations at neighbouring places, 36 NEBs and 57 saddles", "hops": [{"hop": "the proton moves to another O", "saddles_on_the_way": 2, "at_the_highest": "H turns on its O", "H_moves_Å": [2.68], "film's_change": {"furthest_move": "O by 0.25 Å"}, "saddle": {"its_unstable_mode_moves_most": "H", "hydrogen": [{"nearest_O_Å": 0.962, "next_O_Å": 2.38, "between_those_O_Å": 2.94, "nearest_O's_metals": "Zn at 2.04 Å (5 O), In at 2.12 Å (6 O)", "Bader_charge_e": 0.53}], "atoms_within_3.5_Å_of_the_moving_H_xyz": "H 0.00 0.00 0.00; O 0.07 -0.57 -0.77; Ga -1.85 1.16 -0.02; O -2.00 -0.16 1.27; In 1.04 -2.17 0.24; O -0.64 2.05 -1.14; O 2.23 -0.56 1.42; Zn -1.36 -1.19 -2.09; Ga 1.08 1.88 -1.77; O 2.47 1.51 -0.58; O -0.30 -2.54 1.81; O -2.95 0.23 -1.17; O 2.69 -1.33 -1.18; Ga 3.42 -0.06 -0.02; In 1.59 0.77 2.96", "imaginary_wavenumber_cm⁻¹": 326}, "end": {"hydrogen_is": "a hydroxyl", "hydrogen": [{"nearest_O_Å": 0.983, "next_O_Å": 1.84, "between_those_O_Å": 2.58, "nearest_O's_metals": "Ga at 2.12 Å (5 O), In at 2.17 Å (5 O), In at 2.23 Å (6 O)", "Bader_charge_e": 0.59}]}, "end_over_the_start_eV": {"r²SCAN": 0.11, "HSE06": 0.13, "DD-PBE0": 0.15, "HISS": 0.19, "HSE06, relaxed": 0.13}, "barrier_eV": {"r²SCAN": 0.51, "HSE06": 0.51, "DD-PBE0": 0.5, "HISS": 0.49, "HSE06, relaxed": 0.51}, "barrier's_range_across_methods": {"eV": 0.02, "percent_of_their_mean": 3}, "repeats": [{"method": "Exact exchange with RPA correlation in our DFT code, on r²SCAN's orbitals, with a screening cutoff of 200 eV and at the same k-point and structures. The program warns of so coarse a mesh, but in one InGaZnO₄ cell a 2×2×2 one moved a level and two barriers by under 0.01 eV (about 1% of a barrier).", "barrier_eV": 0.52}], "zero-point_change_eV": -0.02, "rates": {"100 °C": {"prefactor_THz": 29.0, "log10_of_the_rate_per_second": {"r²SCAN": 6.6, "HSE06": 6.6, "DD-PBE0": 6.6, "HISS": 6.8, "HSE06, relaxed": 6.6}, "range_in_decades": 0.2, "H's_rate_over_D's": 1.4}, "250 °C": {"prefactor_THz": 28.0, "log10_of_the_rate_per_second": {"r²SCAN": 8.6, "HSE06": 8.5, "DD-PBE0": 8.6, "HISS": 8.7, "HSE06, relaxed": 8.6}, "range_in_decades": 0.2, "H's_rate_over_D's": 1.4}, "400 °C": {"prefactor_THz": 28.0, "log10_of_the_rate_per_second": {"r²SCAN": 9.7, "HSE06": 9.6, "DD-PBE0": 9.7, "HISS": 9.8, "HSE06, relaxed": 9.7}, "range_in_decades": 0.1, "H's_rate_over_D's": 1.4}}}, {"hop": "the proton moves to another O", "saddles_on_the_way": 3, "at_the_highest": "a rearrangement on the way", "H_moves_Å": [3.21], "film's_change": {"furthest_move": "O by 0.45 Å"}, "saddle": {"its_unstable_mode_moves_most": "H", "hydrogen": [{"nearest_O_Å": 1.022, "next_O_Å": 1.47, "between_those_O_Å": 2.42, "nearest_O's_metals": "Ga at 1.84 Å (4 O), Ga at 2.24 Å (5 O)", "Bader_charge_e": 0.6}], "atoms_within_3.5_Å_of_the_moving_H_xyz": "H 0.00 0.00 0.00; O -0.13 1.01 -0.10; O -0.28 -1.28 0.66; Ga -1.56 0.02 1.31; Ga 1.60 1.20 -0.72; Zn -1.26 -2.08 -0.88; O 1.73 -0.10 -2.09; O -2.89 -0.55 0.13; O 2.89 0.70 0.48; O 0.36 -2.34 -2.13; Zn -0.08 -0.52 -3.15; In 1.00 -2.74 1.44; O -2.07 1.79 1.77; Ga 2.10 -1.93 -1.70; O 2.62 -2.07 0.04; O -2.01 -1.21 -2.55", "imaginary_wavenumber_cm⁻¹": 35}, "end": {"hydrogen_is": "a hydroxyl", "hydrogen": [{"nearest_O_Å": 0.984, "next_O_Å": 1.88, "between_those_O_Å": 2.78, "nearest_O's_metals": "Ga at 1.92 Å (4 O), Zn at 2.18 Å (4 O), Ga at 2.30 Å (5 O)", "Bader_charge_e": 0.61}]}, "end_over_the_start_eV": {"r²SCAN": -0.02, "HSE06": 0.02, "DD-PBE0": 0.03, "HISS": 0.09, "HSE06, relaxed": 0.01}, "barrier_eV": {"r²SCAN": 0.56, "HSE06": 0.53, "DD-PBE0": 0.55, "HISS": 0.59, "HSE06, relaxed": 0.53}, "barrier's_range_across_methods": {"eV": 0.06, "percent_of_their_mean": 11}, "zero-point_change_eV": -0.03, "other_saddles_that_slow_it": [{"over_r²SCAN's_highest_eV": {"r²SCAN": -0.04, "HSE06": -0.05, "DD-PBE0": -0.05, "HISS": -0.05}, "imaginary_wavenumber_cm⁻¹": 413, "zero-point_change_eV": -0.09, "prefactor_THz": {"100 °C": 61.0, "250 °C": 27.0, "400 °C": 17.0}}], "rates": {"100 °C": {"prefactor_THz": 19.0, "log10_of_the_rate_per_second": {"r²SCAN": 5.7, "HSE06": 6.0, "DD-PBE0": 5.8, "HISS": 5.3, "HSE06, relaxed": 6.0}, "range_in_decades": 0.8, "H's_rate_over_D's": 1.4}, "250 °C": {"prefactor_THz": 14.0, "log10_of_the_rate_per_second": {"r²SCAN": 7.7, "HSE06": 8.0, "DD-PBE0": 7.8, "HISS": 7.4, "HSE06, relaxed": 7.9}, "range_in_decades": 0.6, "H's_rate_over_D's": 1.4}, "400 °C": {"prefactor_THz": 12.0, "log10_of_the_rate_per_second": {"r²SCAN": 8.8, "HSE06": 9.0, "DD-PBE0": 8.9, "HISS": 8.5, "HSE06, relaxed": 9.0}, "range_in_decades": 0.4, "H's_rate_over_D's": 1.4}}, "notes": ["Its rates, and H's over D's (in r²SCAN), count the other saddle given too, while the barrier and the prefactor beside them are those of r²SCAN's highest alone. A height over it is from single points at both saddles, as the search left them, with spin tested only at a narrow gap. Relaxed HSE06 takes HSE06's."]}, {"hop": "the proton moves to another O", "saddles_on_the_way": 2, "H_moves_Å": [1.57], "film's_change": {"furthest_move": "Zn by 0.93 Å", "move_over_0.5_Å": "2 Zn and 1 O", "bonds_broken": "1 In–O, 1 Ga–O and 2 Zn–O", "bonds_made": "1 In–O and 2 Zn–O"}, "saddle": {"its_unstable_mode_moves_most": "H", "hydrogen": [{"nearest_O_Å": 1.178, "next_O_Å": 1.29, "between_those_O_Å": 2.45, "nearest_O's_metals": "Ga at 1.85 Å (4 O), In at 2.15 Å (5 O)", "Bader_charge_e": 0.61}], "atoms_within_3.5_Å_of_the_moving_H_xyz": "H 0.00 0.00 0.00; O 0.79 0.86 -0.17; O -0.99 -0.83 -0.09; Ga -0.13 1.36 -1.70; O 1.29 -1.30 1.73; Ga -2.56 0.22 0.21; O 1.51 -1.93 -0.89; O -1.90 1.35 -1.30; In -0.11 -2.65 0.55; Ga 2.60 -1.11 0.32; O 0.45 0.07 -3.01; In 2.27 2.02 0.87; Ga 0.93 -1.73 -2.60; In 0.58 0.03 3.22; O -0.82 1.77 2.85", "imaginary_wavenumber_cm⁻¹": 885}, "end": {"hydrogen_is": "a hydroxyl", "hydrogen": [{"nearest_O_Å": 0.974, "next_O_Å": 2.11, "between_those_O_Å": 2.88, "nearest_O's_metals": "Ga at 1.88 Å (4 O), In at 2.16 Å (5 O)", "Bader_charge_e": 0.61}]}, "end_over_the_start_eV": {"r²SCAN": 0.36, "HSE06": 0.21, "DD-PBE0": 0.17, "HISS": 0.04, "HSE06, relaxed": 0.19}, "barrier_eV": {"r²SCAN": 0.61, "HSE06": 0.49, "DD-PBE0": 0.47, "HISS": 0.4, "HSE06, relaxed": 0.49}, "barrier's_range_across_methods": {"eV": 0.21, "percent_of_their_mean": 43}, "zero-point_change_eV": -0.06, "rates": {"100 °C": {"prefactor_THz": 83.0, "log10_of_the_rate_per_second": {"r²SCAN": 5.6, "HSE06": 7.3, "DD-PBE0": 7.6, "HISS": 8.5, "HSE06, relaxed": 7.3}, "range_in_decades": 2.9, "H's_rate_over_D's": 4.8}, "250 °C": {"prefactor_THz": 30.0, "log10_of_the_rate_per_second": {"r²SCAN": 7.6, "HSE06": 8.8, "DD-PBE0": 9.0, "HISS": 9.6, "HSE06, relaxed": 8.8}, "range_in_decades": 2.1, "H's_rate_over_D's": 3.1}, "400 °C": {"prefactor_THz": 18.0, "log10_of_the_rate_per_second": {"r²SCAN": 8.6, "HSE06": 9.6, "DD-PBE0": 9.7, "HISS": 10.2, "HSE06, relaxed": 9.6}, "range_in_decades": 1.6, "H's_rate_over_D's": 2.4}}}]}, {"charge": "−1", "start": {"hydrogen_is": "H on metal", "hydrogen": [{"nearest_O_Å": 2.48, "its_metals": "In at 1.85 Å (5 O), In at 1.93 Å (5 O)", "Bader_charge_e": -0.47}]}, "search": "22 relaxations at neighbouring places, 14 NEBs and 15 saddles", "ionising": "It can give electrons to the conduction band, as it becomes a hydroxyl. In r²SCAN the lowest such way found has its top 1.50 eV over the start. That is only an upper bound, and has no rate, since the band lies well over its true edge at this k-point.", "hops": [{"hop": "from H on metal to a hydroxyl", "saddles_on_the_way": 1, "H_moves_Å": [2.32], "film's_change": {"furthest_move": "In by 1.04 Å", "move_over_0.5_Å": "3 In and 1 O", "bonds_broken": "3 In–O", "bonds_made": "4 In–O"}, "saddle": {"its_unstable_mode_moves_most": "H", "hydrogen": [{"nearest_O_Å": 1.464, "its_metals": "In at 1.98 Å (4 O), In at 2.14 Å (5 O)", "Bader_charge_e": -0.03}], "atoms_within_3.5_Å_of_the_moving_H_xyz": "H 0.00 0.00 0.00; O -1.41 -0.19 0.34; In 1.68 0.32 -1.00; In -0.68 -1.55 -1.31; O 0.61 0.34 2.57; O -1.25 0.08 -2.44; In -2.24 1.36 -0.97; In 0.52 2.20 1.65; O -0.75 2.73 -0.14; O 0.87 -2.81 -0.15; O 2.26 1.97 0.25; In -2.43 -1.67 1.52; O 1.71 -0.55 -2.94; O 3.33 -0.95 -0.22", "imaginary_wavenumber_cm⁻¹": 1174}, "end": {"hydrogen_is": "a hydroxyl", "hydrogen": [{"nearest_O_Å": 0.977, "next_O_Å": 1.92, "between_those_O_Å": 2.89, "nearest_O's_metals": "In at 2.18 Å (6 O), In at 2.35 Å (5 O), In at 2.36 Å (6 O)", "Bader_charge_e": 0.59}], "trapped_electrons": {"of_the_highest_filled_level": "In with 4 O has 21% (and gains 0.62 e), In with 5 O has 11% (and gains 0.32 e)", "closest_of_those_metals": "In–In at 2.79 Å, against 3.67 in the perfect film"}}, "end_over_the_start_eV": {"r²SCAN": -0.41, "HSE06": -0.38, "DD-PBE0": -0.33, "HISS": -0.14}, "barrier_eV": {"r²SCAN": 1.01, "HSE06": 1.13, "DD-PBE0": 1.19, "HISS": 1.43, "HSE06, relaxed": 1.14}, "barrier's_range_across_methods": {"eV": 0.42, "percent_of_their_mean": 35}, "repeats": [{"method": "Exact exchange with RPA correlation in our DFT code, on r²SCAN's orbitals, with a screening cutoff of 200 eV and at the same k-point and structures. The program warns of so coarse a mesh, but in one InGaZnO₄ cell a 2×2×2 one moved a level and two barriers by under 0.01 eV (about 1% of a barrier).", "barrier_eV": 1.24}], "zero-point_change_eV": -0.12, "rates": {"100 °C": {"prefactor_THz": 5400.0, "log10_of_the_rate_per_second": {"r²SCAN": 2.1, "HSE06": 0.5, "DD-PBE0": -0.3, "HISS": -3.6, "HSE06, relaxed": 0.3}, "range_in_decades": 5.6, "H's_rate_over_D's": 3.6}, "250 °C": {"prefactor_THz": 1700.0, "log10_of_the_rate_per_second": {"r²SCAN": 5.5, "HSE06": 4.3, "DD-PBE0": 3.8, "HISS": 1.4, "HSE06, relaxed": 4.2}, "range_in_decades": 4.0, "H's_rate_over_D's": 2.2}, "400 °C": {"prefactor_THz": 1000.0, "log10_of_the_rate_per_second": {"r²SCAN": 7.4, "HSE06": 6.5, "DD-PBE0": 6.1, "HISS": 4.3, "HSE06, relaxed": 6.5}, "range_in_decades": 3.1, "H's_rate_over_D's": 1.8}}, "notes": ["At the end, in r²SCAN, the highest filled level lies over the conduction edge or within 0.3 eV of it, so in a larger cell the band may take its electrons.", "At the end, relaxing in HSE06 led to another structure, with a move of 0.9 Å, so that has no value.", "Its prefactor is unusually large, as the modes are much softer at the saddle. The harmonic rate may be too high."]}, {"hop": "H moves among the metals", "saddles_on_the_way": 1, "H_moves_Å": [3.03], "film's_change": {"furthest_move": "O by 1.49 Å", "move_over_0.5_Å": "2 O", "bonds_broken": "2 In–O and 1 Zn–O", "bonds_made": "1 In–O"}, "saddle": {"its_unstable_mode_moves_most": "H", "hydrogen": [{"nearest_O_Å": 2.182, "its_metals": "In at 1.91 Å (4 O), In at 1.91 Å (5 O)", "Bader_charge_e": -0.39}], "atoms_within_3.5_Å_of_the_moving_H_xyz": "H 0.00 0.00 0.00; In -0.26 0.37 -1.86; In 1.90 0.04 0.18; O -1.14 1.76 -0.58; O 1.22 -1.67 -0.91; O 1.18 -0.52 2.27; Zn 0.03 -2.73 0.22; O 1.86 0.97 -1.93; O -2.11 -0.12 2.04; Ga -0.67 -0.91 2.81; O 2.13 1.86 1.19; In -2.77 1.31 0.69; O -1.53 -2.66 -0.94; Ga 1.13 1.34 2.84; O -0.44 -2.66 2.11", "imaginary_wavenumber_cm⁻¹": 74}, "end": {"hydrogen_is": "H on metal", "hydrogen": [{"nearest_O_Å": 2.383, "its_metals": "In at 1.88 Å (5 O), In at 2.07 Å (5 O)", "Bader_charge_e": -0.46}]}, "end_over_the_start_eV": {"r²SCAN": 0.72, "HSE06": 0.59, "DD-PBE0": 0.56, "HISS": 0.44, "HSE06, relaxed": 0.57}, "barrier_eV": {"r²SCAN": 1.18, "HSE06": 1.04, "DD-PBE0": 1.02, "HISS": 0.96, "HSE06, relaxed": 1.01}, "barrier's_range_across_methods": {"eV": 0.22, "percent_of_their_mean": 21}, "zero-point_change_eV": 0.04, "rates": {"100 °C": {"prefactor_THz": 3.0, "log10_of_the_rate_per_second": {"r²SCAN": -3.4, "HSE06": -1.6, "DD-PBE0": -1.4, "HISS": -0.4, "HSE06, relaxed": -1.2}, "range_in_decades": 3.0, "H's_rate_over_D's": 1.1}, "250 °C": {"prefactor_THz": 3.7, "log10_of_the_rate_per_second": {"r²SCAN": 1.2, "HSE06": 2.5, "DD-PBE0": 2.7, "HISS": 3.4, "HSE06, relaxed": 2.8}, "range_in_decades": 2.1, "H's_rate_over_D's": 1.1}, "400 °C": {"prefactor_THz": 4.0, "log10_of_the_rate_per_second": {"r²SCAN": 3.8, "HSE06": 4.8, "DD-PBE0": 4.9, "HISS": 5.4, "HSE06, relaxed": 5.0}, "range_in_decades": 1.6, "H's_rate_over_D's": 1.0}}}]}], "note_on_the_runs": "A run of rough relaxations has up to four, with the time of all and the steps of the longest.", "run_times": ["rough r²SCAN relaxations of a search, in our DFT code, 11 runs (169 atoms): 126 to 503 s each on 8 vCPUs (AMD EPYC, Intel Xeon).", "rough r²SCAN bands, with their saddles and descents, in our DFT code, 50 runs (169 atoms): 194 to 2,598 s each on 8 vCPUs (AMD EPYC, Intel Xeon).", "r²SCAN saddle search and single point, in our DFT code, 6 runs (169 atoms): 287 to 334 s each on 8 vCPUs (AMD EPYC).", "single points in HSE06, DD-PBE0, HISS, with the search for lower states, in our DFT code, 9 runs (169 atoms): 39 to 57 s each on one H200.", "HSE06 saddle search and single point, in our DFT code, 5 runs (169 atoms): 29 to 68 s each on one H200.", "r²SCAN relaxation and single point, in our DFT code, 5 runs (169 atoms): 217 to 272 s each on 8 vCPUs (AMD EPYC).", "HSE06 relaxation and single point, in our DFT code, 5 runs (169 atoms): 21 to 29 s each on one H200.", "the whole cell's rough r²SCAN force constants, by finite differences, in our DFT code, 7 runs (169 atoms): 177 to 207 s each on one H200.", "single points in HSE06, DD-PBE0, HISS, with the search for lower states, in our DFT code (169 atoms): 43 s on one H100.", "single point with r²SCAN, then the RPA, in our DFT code, 4 runs (169 atoms): 86 to 98 s each on one H200.", "the whole cell's rough r²SCAN force constants, by finite differences, in our DFT code (169 atoms): 215 s on one H100.", "single points in r²SCAN, HSE06, DD-PBE0, HISS, with the search for lower states, in our DFT code, 2 runs (169 atoms): 42 to 45 s each on one H100."]}